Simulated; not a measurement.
{"formula": "NaSrVF6", "space_group": "P312", "property": "band gap", "method": {"name": "HSE06, without phonons or spin–orbit coupling", "program": "dft", "known_error": "In our tests on 44 magnetic insulators of 3d metals, HSE06 missed the measured gap, mostly an edge of absorption, by 0.7 eV on average, and was usually too wide."}, "notes": ["The least direct gap is taken within one spin.", "Excitations within a partly filled d shell can absorb light far below this gap.", "The remaining notes are on the crystal's structure and ground state.", "r²SCAN+U can choose the wrong magnetic order, or give one to a crystal that really has none."], "caution": "The crystal's structure or ground state is in some doubt; see the notes after the results.", "values": {"band_gap_eV": 3.73, "gap_type": "indirect, but nearly direct", "valence_top_at": "M", "conduction_bottom_at": "Γ", "least_direct_gap_eV": 3.75, "least_direct_gap_at": "M", "sizes_of_the_largest_moments_within_atomic_spheres_μB": {"V": 1.55}}, "structure": {"cell": {"a": 5.518, "c": 5.075}, "sites": [["Na", "1a", 0, 0, 0], ["Sr", "1d", "1/3", "2/3", 0.5], ["V", "1e", "2/3", "1/3", 0], ["F", "6l", 0.3742, 0.0428, 0.7831]], "relaxed_in": "r²SCAN+U (U = 1 eV on V)", "starting_structure": "a calculated one from the Alexandria database"}, "ground_state": {"method": "r²SCAN+U", "program": "dft", "energy_above_hull_meV_per_atom": 22, "band_gap_eV": 1.89, "magnetic_order": "ferromagnetic", "kind_of_order_is_decided_in_this_method": false}, "notes_on_the_results": {"notes": ["Both edges belong to the majority spin.", "The remaining notes are on the crystal's structure and ground state.", "Another structure of this formula, one from the Materials Project in space group P2_12_12_1, lies 13 meV per atom below the crystal.", "The magnetic order is undecided, since the lowest states are too close to rank with confidence.", "The gap depends on the order: in r²SCAN+U and on the same k-points, another state, with opposed spins and no net moment, has a gap that is 0.05 eV wider."]}, "run_times": {"this_property": ["HSE06 single point with band energies (9 atoms, 4×4×4 k-mesh, bands at 2 k-points, spin-polarised): 28 s on 16 vCPUs (Intel Xeon)."]}}